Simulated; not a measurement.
{"formula": "C28H30O2S2", "space_group": "P-1", "property": "refractive index and optical absorption", "method": {"name": "r²SCAN+rVV10 by independent particles, moved to HSE06's gap, without excitons, local fields, phonons or spin–orbit coupling", "program": "dft", "known_error": "In our tests on three crystals of molecules or rare-gas atoms the refractive index was 6 to 9% too high, partly because their relaxed cells are denser than the measured ones."}, "notes": ["Local fields, which are strong in a molecule or a molecular ion, would lower the index most along its bonds, and can halve the birefringence, though they hardly changed a carbonate's.", "The onsets rest on HSE06's gap, which is too narrow in such crystals, and leave out excitons, which lower a real edge and so take back much of that error, or reverse it. In our two tests, that gap lay 0.3 and 0.4 eV above the measured edge of absorption.", "Coordinates of k are in the reciprocal axes of the conventional cell."], "caution": "Some of these results are doubtful; see the notes after them.", "values": {"refractive_index_at_long_wavelengths": 1.9, "electronic_permittivity": 3.6, "refractive_index_at_589_nm": 2.03, "refractive_index_at_589_nm_by_polarisation": {"at 31° from b": 1.61, "at 36° from c": 2.04, "at 54° from a": 2.39}, "birefringence_at_long_wavelengths": 0.543, "birefringence_at_589_nm": 0.777, "abbe_number": null, "onset_of_direct_absorption_at_1_per_μm_eV": 1.51, "onset_above_band_gap_eV": 0.14, "onset_of_direct_absorption_at_10_per_μm_eV": 3.3, "direct_absorption_at_589_nm_per_μm": 2.4, "efficiency_of_an_ideal_solar_cell_0.5_μm_thick_by_direct_absorption_percent": 18.2}, "structure": {"cell": {"a": 4.988, "b": 7.679, "c": 15.224, "alpha": 88.31, "beta": 88.07, "gamma": 77.56}, "sites": [["C", "2i", 0.0224, 0.2652, 0.4724], ["C", "2i", 0.0519, 0.1723, 0.5589], ["C", "2i", 0.1375, 0.1668, 0.9562], ["C", "2i", 0.1344, 0.7482, 0.7892], ["C", "2i", 0.1389, 0.4568, 0.8728], ["C", "2i", 0.1802, 0.7601, 0.3902], ["C", "2i", 0.1642, 0.0111, 0.6878], ["C", "2i", 0.2478, 0.0422, 0.6031], ["C", "2i", 0.2515, 0.606, 0.522], ["C", "2i", 0.309, 0.297, 0.9218], ["C", "2i", 0.3085, 0.877, 0.7527], ["C", "2i", 0.3052, 0.591, 0.8395], ["C", "2i", 0.3716, 0.6225, 0.4379], ["C", "2i", 0.375, 0.4845, 0.5853], ["H", "2i", -0.0256, 0.2314, 1.0017], ["H", "2i", -0.0316, 0.8195, 0.8324], ["H", "2i", -0.0311, 0.5232, 0.9159], ["H", "2i", 0.0336, 0.7006, 0.7348], ["H", "2i", 0.0378, 0.1163, 0.9024], ["H", "2i", 0.0423, 0.4095, 0.8171], ["H", "2i", 0.2608, 0.052, 0.9908], ["H", "2i", 0.2756, 0.4736, 0.6491], ["H", "2i", 0.3811, 0.9429, 0.8074], ["H", "2i", 0.4018, 0.6397, 0.8949], ["H", "2i", 0.4098, 0.3445, 0.9764], ["H", "2i", 0.4425, 0.9696, 0.5763], ["H", "2i", 0.4754, 0.2288, 0.878], ["H", "2i", 0.4758, 0.5238, 0.7967], ["H", "2i", 0.492, 0.8022, 0.7186], ["O", "2i", 0.1821, 0.2471, 0.4095], ["S", "2i", 0.1602, 0.8565, 0.2881]], "relaxed_in": "r²SCAN+rVV10", "starting_structure": "a measured one from the Crystallography Open Database"}, "ground_state": {"method": "r²SCAN+rVV10", "program": "dft", "energy_above_hull_meV_per_atom": 138, "magnetic_order": "none"}, "notes_on_the_results": {"notes": ["Every transition is moved up by 0.61 eV, which makes the least direct gap 1.51 eV, as in HSE06. The band gap in HSE06 is 1.36 eV, and without phonons nothing is absorbed between the two.", "The transition across r²SCAN+rVV10's least direct gap, at the zone-boundary point k = (0.5, 0, 0), is weak: its Kane energy 2|p|²/m is 0.04 eV, as a mean over polarisations. The first transition at that point whose mean Kane energy is 1 eV or more lies 1.80 eV higher.", "Some polarisation reaches 1 per μm at 1.51 eV, but from 2.29 to 2.65 eV none does, and only at 3.27 eV do they all. The first polarisation lies at 50° from b and the last at 36° from a, 87° apart. In between, the strongest absorption falls back to 0.00 per μm, at 2.38 eV.", "Up to 9 eV, the mean ε₂, smoothed by 0.1 eV, has 6 peaks, of which the lowest in energy and the most prominent are 0.55 at 2.2 eV, 5.2 at 3.7 eV, 2.0 at 4.4 eV and 1.6 at 6.3 eV.", "Light of 589 nm lies above the direct gap, so the index there is the real part of a complex one, which we haven't tested and which can change fast with the wavelength. The mean index rises by 0.0550 from 656 to 486 nm, for an Abbe number of 18.8, which doesn't count, since the crystal absorbs at or near those wavelengths.", "Sunlight (AM1.5G) offers 34.3 mA/cm² above the band gap of 1.36 eV, of which a film 500 nm thick on a mirror, with no reflection at its front, absorbs 18.8 by direct transitions. With only the radiative loss of a perfect absorber with that gap, a film's efficiency would be 18.2%.", "A weaker band lies below the main absorption, and the onset at 1 per μm may be either's.", "The remaining notes are on the crystal's structure and ground state.", "Its volume ends 8% smaller than in the measured structure from which it began. The calculation leaves out thermal and zero-point expansion.", "In our tests on crystals of molecules, so narrow a gap in r²SCAN+rVV10 was typically 25 to 40% narrower than HSE06's, which may itself be too narrow."]}, "run_times": {"this_property": ["HSE06 single point with band energies (62 atoms, 24 k-points, bands at 4 k-points): 26 s on 32 vCPUs (AMD EPYC).", "r²SCAN+rVV10 single point with independent-particle optics (62 atoms, 70 k-points, 226 bands, k·p interpolation between the k-points): 60 s on 16 vCPUs (AMD EPYC).", "r²SCAN+rVV10 single point with independent-particle optics (62 atoms, 70 k-points, 1 k-point for the optics, 74 empty bands): 43 s on 16 vCPUs (AMD EPYC).", "Together these used 41 vCPU-minutes."]}}